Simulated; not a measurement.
{"formula": "LaNiO2", "space_group": "P4/mmm", "property": "relaxed structure and ground state", "method": {"name": "RPBE", "program": "dft", "in_general": "The crystal is relaxed with density functional theory in a plane-wave PAW code, using RPBE, a GGA functional, with spin. DFT starts from a learned potential's guess (PET-MAD or PET-OMat) where that lies near the starting structure, and from the starting structure too where the guess goes far. A few collinear magnetic orders are tried wherever a moment survives, and the relaxation keeps the starting symmetry unless such an order lowers it. All this is at 0 K, for perfectly ordered crystals, without zero-point energy, spin–orbit coupling, a Hubbard U or long-range dispersion forces.", "caveats": ["The ground state's runs didn't search the filling of the open d or f shell, so a state of lower energy, perhaps with a gap, may have been missed."]}, "structure": {"cell": {"a": 4.003, "c": 3.413}, "sites": [["La", "1a", 0, 0, 0], ["Ni", "1d", 0.5, 0.5, 0.5], ["O", "2e", 0, 0.5, 0.5]], "relaxed_in": "RPBE", "starting_structure": "a calculated one from the Materials Project", "before_relaxation": {"space_group": "P4/mmm", "cell": {"a": 4.002, "c": 3.339}, "sites": [["La", "1a", 0, 0, 0], ["Ni", "1d", 0.5, 0.5, 0.5], ["O", "2e", 0, 0.5, 0.5]]}}, "values": {"volume_Å3_per_atom": 13.67, "density_g_per_cm3": 6.97, "formation_energy_eV_per_atom": -2.001, "band_gap_eV": 0.0, "magnetic_order": "antiferromagnetic", "net_spin_moment_μB_per_formula_unit": 0.0, "largest_atomic_spin_moment_μB": 0.74}, "notes_on_the_results": {"notes": ["Relaxed LaNiO₂: space group P4/mmm, 4 atoms in the primitive cell, 13.67 Å³ per atom, 6.97 g/cm³", "Neighbours: La has 8 O at 2.63 Å and 8 Ni at 3.31 Å [LaO₈ cube]. Ni has 4 O at 2.00 Å and 8 La at 3.31 Å. O has 2 Ni at 2.00 Å (180° apart) and 4 La at 2.63 Å. The shortest La–La distance is 3.41 Å and Ni–Ni 3.41 Å.", "Formation energy: −2.001 eV per atom, from double hcp La (space group P6_3/mmc), ferromagnetic fcc Ni (space group Fm-3m) and O₂ molecules.", "Magnetism: antiferromagnetic, with no net moment. Spins are opposed in all of the Ni–Ni pairs at 3.41 Å and in all at 4.00 Å. The spins form alternating (111) layers, 2.2 Å apart. The pairs that O bridges at over 140° are Ni–O–Ni at 4.00 Å (180°), all opposed. The moments within atomic spheres, whose radii are about 0.4 of each atom's shortest bond and so grow with it, are Ni ±0.74 μB.", "This is the lowest state found from eight collinear starts. On the structure relaxed from parallel spins, rougher runs with fewer k-points give the states these energies in meV per Ni, by the share of Ni–Ni pairs that are opposed: half at 3.43 Å and all at 3.98 Å, −80; none at 3.43 Å and all at 3.98 Å, −79; this order (all at 3.43 Å and all at 3.98 Å), −76; all at 3.43 Å and half at 3.98 Å, −22; parallel (0.3 μB on Ni), 0. With each relaxed and with the full k-points, this state lies 88 meV per Ni below parallel spins. The order that is lowest in the list ends 2.7 meV per Ni above this one. The list leaves out further states, from −21 up.", "Band gap (RPBE): none, as the valence and conduction bands overlap, by at least 0.23 eV. The density of states at the Fermi level, averaged over about 0.1 eV, is 0.11 per eV per atom."]}, "run_times": {"this_calculation": ["RPBE single point, 12 runs: from 3 s (8 atoms, 150 k-points, spin-polarised, light settings) to 26 s (8 atoms, 1,944 k-points, spin-polarised) on 4 vCPUs, summing to 73 s.", "RPBE single point (16 atoms, 972 k-points, spin-polarised): 10 s on 16 vCPUs (AMD EPYC).", "RPBE relaxation, 3 runs (spin-polarised): from 16 s (4 atoms, 686 k-points, 5 steps) to 23 s (8 atoms, 7×7×7 k-mesh, 7 steps) on 4 vCPUs (Intel Xeon), summing to 58 s.", "RPBE relaxation, 2 runs (spin-polarised): 15 s (16 atoms, 200 k-points, 6 steps) and 28 s (4 atoms, 3,744 k-points, 5 steps) on 16 vCPUs (Intel Xeon).", "RPBE single point with band energies, 3 runs (8 atoms, 1,944 k-points, spin-polarised): from 17 s (bands at 12 k-points) to 43 s (bands at 194 k-points) on 16 vCPUs (Intel Xeon), summing to 83 s.", "Together these used 45 vCPU-minutes."]}}